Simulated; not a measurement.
{"formula": "Cs3TlO2", "space_group": "Pmmn", "property": "relaxed structure and formation energy", "method": {"name": "r²SCAN+rVV10", "program": "dft", "known_error": "On layered crystals in our tests, it missed measured formation enthalpies by 0.08 eV per atom and volumes by 1.9% on average. Its competing phases and elements may have used any of our builds. Put on one zero, their energies agreed within 0.13 meV per atom in nine of ten, but about one magnetic run in fifty ended in another state."}, "notes": ["The values with spin–orbit coupling rest on a further run, with no atom moved. All the others leave it out.", "The hull is built from a list of measured and predicted phases of these elements, in the same method. Most of those were relaxed by a learned potential and then loosely by DFT, which in a few left the potential's cell as it was.", "Without spin–orbit coupling, which lowers free atoms of Tl, Pb, Bi and Po, the cohesive energy is too high.", "A label such as Cs1 counts that element's sites, in the structure's order.", "The formation energy is relative to bcc Cs, hcp Tl and O₂ molecules."], "caution": "Some of these results are doubtful; see the notes after them.", "values": {"formation_energy_eV_per_atom": -1.192, "energy_above_hull_meV_per_atom": 0, "cohesive_energy_eV_per_atom": 2.92, "band_gap_eV": 1.07, "gap_is_direct": true, "least_direct_gap_eV": 1.07, "density_g_per_cm3": 5.7, "volume_Å3_per_atom": 30.81, "magnetic_order": "none", "formation_energy_with_spin_orbit_eV_per_atom": -1.189, "band_gap_with_spin_orbit_eV": 1.08, "least_direct_gap_with_spin_orbit_eV": 1.08, "dimensions_of_bonding": 2, "is_polar": false, "nearest_neighbours_Å": {"Tl–O": 2.22, "Cs–O": 2.84}, "neighbours": {"Cs1": "4 O at 3.05 Å [CsO₄, all to one side, with angles of 64, 87 and 121°]", "Cs2": "3 O (2 at 2.84 and 1 at 2.88 Å) [CsO₃, with angles of 93 and 96°]", "Tl": "2 O at 2.22 Å (94° apart)", "O": "1 Tl at 2.22 Å and 5 Cs (2 at 2.84, 1 at 2.88 and 2 at 3.05 Å) [OTlCs₅ octahedron, angles 84 to 101°]"}, "shortest_distances_of_other_pairs_Å": {"Cs–Tl": 3.67, "Cs–Cs": 3.94}, "lowest_mixture_of_other_formulas": [{"formula": "Cs2O", "space_group": "R-3m", "share_of_atoms": 0.5, "formation_energy_eV_per_atom": -1.195, "structure_is_from": "the Materials Project"}, {"formula": "CsTlO", "space_group": "C2/m", "share_of_atoms": 0.5, "formation_energy_eV_per_atom": -1.132, "structure_is_from": "the Materials Project"}], "energy_above_that_mixture_meV_per_atom": -29}, "structure": {"origin_choice": 2, "cell": {"a": 4.216, "b": 12.99, "c": 6.752}, "sites": [["Cs", "2a", 0.25, 0.25, 0.1143], ["Cs", "4e", 0.25, 0.5019, 0.7537], ["Tl", "2b", 0.25, 0.75, 0.3314], ["O", "4e", 0.25, 0.6254, 0.1072]], "relaxed_in": "r²SCAN+rVV10", "before_relaxation": {"source": "a calculated one from the Alexandria database", "space_group": "P-1", "cell": {"a": 4.386, "b": 7.305, "c": 13.448, "alpha": 98.87, "beta": 95.02, "gamma": 94.9}, "sites": [["Cs", "2i", 0.1426, 0.0068, 0.2468], ["Cs", "2i", 0.2326, 0.7693, 0.4983], ["Cs", "2i", 0.2571, 0.713, 0.9849], ["Tl", "2i", 0.3661, 0.4108, 0.7405], ["O", "2i", 0.2167, 0.3067, 0.8805], ["O", "2i", 0.3032, 0.1326, 0.6314]]}}, "notes_on_the_results": {"notes": ["DFT reaches this structure both by itself and after a learned potential has taken the relaxation's first steps. No distortion of lower symmetry was looked for, except any that an order of spins or orbitals brings, so the crystal may be unstable against one.", "The crystal's relaxation began in space group P-1 with 12 atoms in the primitive cell, and ended within 0.03 Å of the higher symmetry of space group Pmmn.", "The strongest bonds, judged by their lengths, form layers, and the shortest contact between those is Cs–Cs at 4.02 Å.", "An estimate puts this formula's other structure higher. It rests on a stored DFT result in the DFT code's r²SCAN, shifted by a fit to the scale of the DFT code's r²SCAN+rVV10. Only the shift depends on a structure that a learned potential relaxed.", "No moments survive from a start with parallel spins.", "The band gap is direct, at a point near k = (0.47, 0.08, 0). The conduction bands are as low at the zone-boundary point k = (0.5, 0.5, 0), to within 0.01 eV. Here k is in the reciprocal axes of the conventional cell.", "At its size, the gap in r²SCAN+rVV10 is typically 20 to 40% too narrow, by our tests, and can be under half the real one."]}, "run_times": {"relaxation_and_ground_state": ["The learned potential PET-MAD, first guess at the structure, which DFT may not use (12 atoms): 11 s on 4 vCPUs (Intel Xeon).", "r²SCAN+rVV10 single point, 2 runs (12 atoms, spin-polarised): 8 s (24 k-points) and 8 s (30 k-points) on 16 vCPUs (AMD EPYC).", "r²SCAN+rVV10 single point (12 atoms, 18 k-points): 13 s on 4 vCPUs (Intel Xeon).", "r²SCAN+rVV10 relaxation, 5 runs (12 atoms): from 9 s (24 k-points, 5 steps) to 13 s (20 k-points, 9 steps) on 16 vCPUs, summing to 52 s.", "r²SCAN+rVV10 single point with band energies (12 atoms, 24 k-points, bands at 94 k-points): 14 s on 16 vCPUs (AMD EPYC).", "r²SCAN+rVV10 single point with band energies, 3 runs (12 atoms, 24 k-points): from 9 s (bands at 14 k-points) to 24 s (bands at 15 k-points) on 4 vCPUs, summing to 54 s.", "r²SCAN+rVV10+SOC single point with band energies (12 atoms, 18 k-points, bands at 14 k-points): 12 s on 16 vCPUs (Intel Xeon).", "Together these used 30 vCPU-minutes."]}}